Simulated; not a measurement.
{"formula": "La2Bi2OS4F", "space_group": "P-4m2", "property": "orbital make-up of the electronic states", "method": {"name": "r²SCAN, with Löwdin's projections of the states", "program": "our DFT code", "known_error": "In our tests on 61 crystals, our DFT code and VASP agreed within 0.05 eV on a centre and 1 point on a share nine times in ten, but another choice of orbitals often changes a share by 10 to 60% of itself, and typically moves a centre by 0.1 eV, or by 0.3 for an early metal's d and 0.7 for a metal's p."}, "notes": ["Our DFT code projects the states on free atoms' orbitals, made orthogonal by Löwdin's method, and our own script averages over energy, so counts and shares are approximate.", "A shell's centre is the mean energy of the middle 80% of its filled states, over all its element's atoms, and its marks are the means around their 10% and 90% points. Its count includes its share of the bonds, so a formally empty shell has one too.", "What a shell has below the lowest energy that is counted, as in the 2s bands of N, O and F, is left out, so its count can be short.", "Energies are from the Fermi level, and states are counted down to −12 eV, or −17 for Bi 6s. A shell may have gaps between its marks, so its centre is a mean and needn't be a level. Weight in a distant band can pull a mark far out, and the centre too.", "Densities of states are of both spins, and are converged to about 5%, except beside narrow peaks and in dips. Those at the Fermi level are averaged over about 0.1 eV, so beside a steep edge they take in its tail.", "The rest of the states lies in shells that aren't named, such as most elements' outer s, or in no orbital, as between the atoms. Most metals' empty p shells aren't projected on, so their neighbours' counts and shares take in part of that weight.", "The d shell of La is wide enough to take in part of the neighbours' states, so its weight in the filled states and at the Fermi level can be too high.", "The f shell of La is empty in the free atom, so its count is mixed in from other states, and its weight in the filled states and at the Fermi level depends much on the projection.", "These states are calculated without spin–orbit coupling, which would split Bi 6p."], "structure": {"cell": {"a": 4.078, "c": 13.278}, "sites": [["La", "2g", 0, 0.5, 0.106], ["Bi", "2g", 0, 0.5, 0.6172], ["O", "1a", 0, 0, 0], ["S", "2g", 0, 0.5, 0.3796], ["S", "2g", 0, 0.5, 0.8142], ["F", "1b", 0.5, 0.5, 0]], "relaxed_in": "r²SCAN", "starting_structure": "a calculated one from the Materials Project"}, "values": {"filled_shells": {"La 5d": {"electrons_per_atom": 1.2, "centre_eV": -4.97, "lower_mark_eV": -8.2, "upper_mark_eV": -3.2}, "La 4f": {"electrons_per_atom": 0.2, "centre_eV": -4.13, "lower_mark_eV": -7.4, "upper_mark_eV": -2.7}, "Bi 6s": {"electrons_per_atom": 1.9, "centre_eV": -11.48, "lower_mark_eV": -14.9, "upper_mark_eV": -5.2}, "Bi 6p": {"electrons_per_atom": 2.0, "centre_eV": -4.32, "lower_mark_eV": -6.2, "upper_mark_eV": -0.3}, "O 2p": {"electrons_per_atom": 4.8, "centre_eV": -4.28, "lower_mark_eV": -5.2, "upper_mark_eV": -3.2}, "S 3p": {"electrons_per_atom": 4.6, "centre_eV": -3.94, "lower_mark_eV": -5.8, "upper_mark_eV": -2.7}, "F 2p": {"electrons_per_atom": 5.4, "centre_eV": -8.15, "lower_mark_eV": -8.3, "upper_mark_eV": -7.5}}, "states_at_the_fermi_level_per_eV_per_atom": 0.26, "mean_states_per_eV_per_atom_in_ranges_from_the_fermi_level": {"−1.5 to 0 eV": 0.067, "−0.3 to 0 eV": 0.22, "0 to 0.3 eV": 0.23, "0 to 1.5 eV": 0.44}, "shares_at_the_fermi_level_percent": {"Bi 6p": 74, "S 3p": 10, "La 5d": 3, "La 4f": 1, "Bi 6s": 1, "the rest": 12}, "states_at_the_fermi_level_per_eV_per_atom_of_its_element": {"La 5d": 0.034, "La 4f": 0.009, "Bi 6s": 0.009, "Bi 6p": 0.94, "O 2p": 0.006, "S 3p": 0.063, "F 2p": 0.002}}, "ground_state": {"method": "r²SCAN", "program": "our DFT code", "energy_above_hull_meV_per_atom": 56, "magnetic_order": "none"}, "notes_on_the_results": {"notes": ["Within 1.5 eV of the Fermi level the density of states, per eV and atom and averaged over about 0.1 eV, is highest (1.71) at the upper end of that range. Unaveraged, it is under 0.002, as in a gap or a very light band, from about −1.89 to −0.74 eV."]}, "run_times": {"this_property": ["Our DFT code, r²SCAN single point with density of states (10 atoms, 243 k-points, 1,280-point k-mesh for the density of states): 28 s on 16 vCPUs (Intel Xeon)."]}}